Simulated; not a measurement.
{"formula": "La5Rh2In2", "space_group": "Cmce", "property": "electric field gradients and quadrupole couplings", "method": {"name": "r²SCAN", "program": "dft", "known_error": "In our tests on 74 crystals, 83 quadrupole couplings of various elements lay typically 10% from the measured ones, and within 25% four times in five, though small ones can be far off."}, "notes": ["The gradients are for atoms at rest. Vzz is the tensor's principal value of largest size. A coupling is the size of eQVzz/h, for the isotope's tabulated quadrupole moment Q (Stone, IAEA, INDC(NDS)-0833, 2021). A site's number counts its element's sites in the structure's order.", "Spin–orbit coupling is left out, which can move the gradients at and beside In. In our tests it moved some heavy elements' by next to nothing, and Bi's in Bi₂Se₃ by over half."], "caution": "Some of these results are doubtful; see the notes after them.", "values": {"sites": {"La1": {"Vzz_1e21_V_per_m2": 11.6, "asymmetry": 0.8, "isotope": "139La", "quadrupole_coupling_size_MHz": 57.6, "highest_NQR_line_MHz": 11.5}, "La2": {"Vzz_1e21_V_per_m2": 7.21, "asymmetry": 0.36, "isotope": "139La", "quadrupole_coupling_size_MHz": 35.9, "highest_NQR_line_MHz": 7.59}, "Rh": {"Vzz_1e21_V_per_m2": -16.2, "asymmetry": 0.61}, "In": {"Vzz_1e21_V_per_m2": 15.1, "asymmetry": 0.28, "Vzz_axis": "along b", "isotope": "115In", "quadrupole_coupling_size_MHz": 281, "highest_NQR_line_MHz": 46.6}}}, "structure": {"cell": {"a": 16.39, "b": 7.154, "c": 9.075}, "sites": [["La", "4a", 0, 0, 0], ["La", "16g", 0.1201, 0.1457, 0.3211], ["Rh", "8f", 0, 0.1433, 0.615], ["In", "8d", 0.2122, 0, 0]], "relaxed_in": "r²SCAN", "starting_structure": "a calculated one from the Alexandria database"}, "ground_state": {"method": "r²SCAN", "program": "dft", "energy_above_hull_meV_per_atom": 82, "magnetic_order": "none"}, "notes_on_the_results": {"notes": ["By Löwdin's projections, In's p orbital along the axis of Vzz holds 0.62 electrons, and the two across it 0.79 each on average. These counts move charge from anions to cations, so they compare only between sites with like neighbours, and to about 0.03 electron. In our tests an imbalance of under 0.2 electron followed the gradient poorly.", "At La1, La2 and Rh, a coarser mesh of k-points may change the gradient by up to a quarter, or by 0.04 × 10²¹ V/m² where it is small.", "Where the asymmetry is near 1, Vzz's sign and axis say little."]}, "run_times": {"this_property": ["r²SCAN single point with electric field gradients, 2 runs (18 atoms): 18 s (384 k-points) and 21 s (160 k-points) on 16 vCPUs.", "r²SCAN single point (18 atoms, 160 k-points): 42 s on 16 vCPUs (Intel Xeon).", "Together these used 22 vCPU-minutes."]}}